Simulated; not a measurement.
{"formula": "SrMgIrZn", "space_group": "R3m", "property": "Bader charges", "method": {"name": "r²SCAN, with Bader's analysis of the density", "program": "our DFT code", "known_error": "In our tests on over 100 crystals, our DFT code's and VASP's mean charges of an element differed by 0.01 e in the median, and by about 0.3 e at most, in perchlorates, where our DFT code's match a calculation with all the electrons."}, "notes": ["A Bader charge is not an oxidation state: in a salt it's usually smaller, and in an alloy it also counts how the atoms share the space.", "Our own script averages the atoms' charges, and gives any maximum of the density on a bond between two like atoms of a non-metal or metalloid to those atoms.", "Electrons between the atoms, as in an electride, count as an atom's unless the density has a maximum there.", "The values leave out spin–orbit coupling."], "structure": {"cell": {"a": 4.421, "c": 16.77}, "sites": [["Sr", "3a", 0, 0, 0], ["Mg", "3a", 0, 0, 0.1885], ["Ir", "3a", 0, 0, 0.803], ["Zn", "3a", 0, 0, 0.4636]], "relaxed_in": "r²SCAN", "starting_structure": "a calculated one from the Alexandria database"}, "values": {"mean_charges_e": {"Sr": 1.31, "Mg": 1.22, "Ir": -2.32, "Zn": -0.21}, "mean_basin_volumes_Å3": {"Sr": 22.4, "Mg": 12.4, "Ir": 39.0, "Zn": 20.7}}, "ground_state": {"method": "r²SCAN", "program": "our DFT code", "energy_above_hull_meV_per_atom": 87, "magnetic_order": "none"}, "run_times": {"this_property": ["Our DFT code, r²SCAN single point with Bader charges (4 atoms, 2,560 k-points): 32 s on 4 vCPUs (AMD EPYC)."]}}